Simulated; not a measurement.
{"step": "Ir(EtCp)(chd)* + O* → Ir(chd)* + cyclo[C(CH2CH3)(O)CHCHCHCH]*", "covered_by": "O*, 12 in the cell, or 7.4 a nm²", "abbreviations": {"EtCp": "ethylcyclopentadienyl, C7H9", "chd": "1,3-cyclohexadiene, C6H8"}, "face": "Ir(111)", "about": "Part of a network of reactions for the thermal atomic layer deposition of Ir on itself. In rev-vdW-DF2's tests of this slab with Cl, CO and an adatom, a finer k-mesh than the energies' moved an energy of adsorption by up to 0.02 eV (1.0%), a wider cell (where the site was the same) by 0.05 eV (2.3%), and more held layers by 0.06 eV (2.9%), where the percentages are of those energies' mean size.", "method": "Plane-wave PAW DFT in our DFT code. rev-vdW-DF2 made the structures and vibrations, from starts that learned potentials proposed, and r²SCAN+rVV10, optB88-vdW and RPBE are single points on those structures. optB88-vdW is close kin to rev-vdW-DF2, so their agreement shows little. RPBE has no dispersion, so it binds large fragments too weakly, to the slab and to each other. A star marks what is adsorbed. Energies are electronic, with no zero-point energy unless they say so. PET-MAD ran with D3 dispersion. The slab is Ir150, with its lowest 100 atoms held, in a cell of 1.61 nm² by 32.5 Å, with a dipole correction. Its k-mesh is 2×2 shifted for structures and 3×3 shifted for energies, which are extrapolated from a Gaussian smearing of 0.2 eV. Each energy had a search for lower electronic states. rev-vdW-DF2's also tested for a magnet, and the other methods have spin only where it found one. In a bond or a structure the slab's atoms are marked (s) and the layer's (l), and z is from the slab's highest atom under the layer alone. Atoms count as bonded within 1.22 times the sum of their covalent radii plus 0.1 Å, and hollows of different stacking aren't told apart. Wavenumbers are with the slab held still, so by the reduced mass the stretch of a bond to one of its atoms is too low, by up to about half where that atom is much the lighter. The layer is held still too, so the stretch of a heavy atom's bond to one of its light atoms can be several times too low. The layer's copies are spectators, and whatever the equation names is added to them. Every structure has that same count, which stay whole on the slab but are arranged anew, and its energy is taken against the layer alone, as its own search arranged it, which needn't be the lowest way. What is added can squeeze the spectators into the rest of a small cell, which can cost more than on a wide face at this coverage. Only a metal atom that is added, bare or in a complex, may bond to spectators, and not if one of its ligands is their like. Any other bond to one counts as another species, and so as another step. Whether such a layer would form, or last at a process's temperature, isn't tested here. Each reactant and product is at its lowest found, in a cell of its own with the whole layer. But Ir(EtCp)(chd)* was sought by landing the free molecule, so a lower form may lie behind a barrier. A path may pass through such a form, and the values still count from the given one.", "the_layer_alone_in_rev-vdW-DF2": {"copies_by_their_bonds": {"O to 3 Ir": 12}}, "search": "The learned potential PET-MAD began 64 scans, and refined the lowest. DFT tried 2 of its lowest paths, and a lower one may exist. Moves between sites, of the spectators too, are taken to be faster than the step.", "known_errors": ["Against 15 barriers of small molecules on Ru, Rh, Ir and NiAl, derived from measurements (three are those of functionals that match molecular beams, one of them RPBE), the mean absolute error was 0.41 eV (46% of the mean size) in rev-vdW-DF2, 0.50 (55%) in r²SCAN+rVV10, 0.35 (39%) in optB88-vdW and 0.16 (18%) in RPBE. On average rev-vdW-DF2 put the 7 from the gas 0.56 eV (77%) too low, the 5 splittings on the surface 0.29 eV (31%) too low and the 3 recombinations 0.28 eV (22%) too high. In rev-vdW-DF2, 29 differences between them of over 0.2 eV (0.87 on average) were 58% off, and 86% had the right sign. So rev-vdW-DF2 missed our pass mark (0.2 eV and 25%, with differences under 50% off and 85% right in sign). RPBE met it. Trends between faces are barely tested. No measured case had a halogen, a precursor or a large ligand, or was on Mo or a silicide.", "In all 26 whole reactions that were checked against tabulated enthalpies (of metal halides, carbonyls and RuO₄), all four methods put the way from the gaseous precursor to the film too far uphill, by a mean 1.6 to 1.9 eV a molecule (47% to 57% of the mean size). Their spread doesn't show this error, and how it's shared among the steps is unknown.", "That check is of clean faces. Among spectators only two values were checked, water's binding among O on Ru and CO's barrier to burning among O on Rh (with 0.44 of a layer, against the measured 0.5), and the mean absolute error was 0.18 eV (20% of the mean size) in rev-vdW-DF2, 0.33 (37%) in r²SCAN+rVV10, 0.18 (21%) in optB88-vdW and 0.27 (30%) in RPBE. These are too few for a pass.", "A lower arrangement may exist. A fragment that is no step's reactant has seldom had such a start.", "Of 161 random states and tops on covered faces, a search twice as long from another seed found one lower by over 0.1 eV for 29 (18%), by 1.12 eV at most, and only a higher one for 25. It found one for 1 of the 2 that had none.", "In 14 random cases with no spin in the narrower cells, VASP's r²SCAN+rVV10 gave the saddles' heights over their two ends within 0.008 eV of this program's on average (1.0% of their mean size), and 0.04 eV at worst."], "outcome": "On the lowest proposed path DFT couldn't converge this step's saddle, so the barrier is only an estimate, which may be too high or too low. The top is no stationary point: DFT relaxed it with its reacting coordinates held where PET-MAD's path was highest, and with springs on any other bond within the adsorbate that was about to part. Its distances from the slab were held too, as a first relaxation slid away from that point or was otherwise unsound. ", "in_rev-vdW-DF2": {"apart": {"Ir(EtCp)(chd)*": "no bond to the slab", "O*": "O to 3 Ir"}, "at_the_top": {"bonds_to_the_slab_Å": {"O32–Ir(s)": [2.04, 2.21]}, "own_bonds_Å": {"C2–C6": 1.53, "C6–C9": 1.49, "C9–C10": 1.39, "C10–C12": 1.42, "C12–C14": 1.4, "Ir1–C16": 2.17, "C9–C16": 1.48, "C14–C16": 1.46, "Ir1–C18": 2.18, "Ir1–C20": 2.13, "C18–C20": 1.44, "Ir1–C22": 2.21, "C20–C22": 1.43, "C22–C24": 1.51, "C24–C27": 1.54, "Ir1–C30": 2.13, "C18–C30": 1.45, "C27–C30": 1.51, "Ir1–O32": 2.04}, "bader_charge_e": 0.07, "bader_charges_e": {"Ir1": 0.68, "C2": 0.03, "C6": 0.06, "C9": -0.01, "C10": -0.03, "C12": -0.03, "C14": -0.08, "C16": -0.12, "C18": -0.1, "C20": -0.09, "C22": -0.07, "C24": 0.06, "C27": 0.05, "C30": -0.04, "O32": -0.83}, "work_function_eV": {"the_layer_alone": 6.26, "with_it": 4.82}, "wavenumbers_cm-1": "75i 18i 34 37 41 62 74 87 94 109 113 143 171 189 219 236 255 265 311 338 346 387 412 428 459 517 545 553 572 576 633 700 739 767 777 793 811 827 843 855 871 874 894 902 944 964 990 998 1001 1004 1030 1038 1044 1046 1080 1089 1122 1160 1163 1204 1218 1233 1236 1247 1285 1290 1313 1354 1365 1376 1380 1381 1398 1406 1429 1440 1446 1452 1464 2881 2922 2933 2943 2956 2962 2994 3004 3026 3027 3056 3066 3071 3095 3121 3147 3152", "to_the_nearest_spectators_Å": ["H21–O(l) 2.22", "H13–O(l) 2.47", "H19–O(l) 2.48"]}}, "notes": ["Ir(EtCp)(chd)* is bound differently on the clean face (C to 1 Ir), so the two faces' values are of unlike states.", "Some of the clean face's values are from a cell of another width.", "The clean face's top is no saddle."], "doubts": ["Some of these results are doubtful; see the notes after them."], "notes_on_the_results": {"doubts": ["Ir(EtCp)(chd)* has no bond to the surface, but a Bader charge of +0.50 e in rev-vdW-DF2. The energy of such a transfer of charge depends on the cell's area, and these functionals tend to overstate it.", "In rev-vdW-DF2 1 of 5 starts of Ir(EtCp)(chd)* didn't stay as they were. The lowest of those became IrH(cyclo[CCHCH2CH2CHCH])(EtCp)*, 0.23 eV below the given state, which may be short-lived."]}, "run_times": ["a search for a fragment's layers with the learned potential PET-MAD (179 atoms): 2,130 s on 16 vCPUs (AMD EPYC).", "anneals by molecular dynamics, and relaxations with a learned potential, and not DFT (162 atoms): 146 s on one shared H100.", "relaxations with a learned potential, and not DFT (162 atoms): 1 s on one shared H100.", "rev-vdW-DF2 relaxation of a slab in our DFT code, 4 runs (162 atoms): 179 to 242 s each on 16 vCPUs (AMD EPYC).", "a run of our DFT code that needed more memory, 3 runs (162 to 194 atoms): 199 to 378 s each on 16 vCPUs (AMD EPYC).", "rev-vdW-DF2 single point on a slab in our DFT code, with a search for lower electronic states, 3 runs (162 to 194 atoms): 723 to 958 s each on 32 vCPUs (AMD EPYC, Intel Xeon).", "a search for a fragment's poses with the learned potential PET-MAD (181 atoms): 1,815 s on 16 vCPUs (AMD EPYC).", "a search for a step's saddles with the learned potential PET-MAD, 2 runs (182 to 194 atoms): 12,094 to 13,328 s each on 16 vCPUs (AMD EPYC, Intel Xeon).", "a search for a fragment's poses among spectators with the learned potential PET-MAD (193 atoms): 830 s on 16 vCPUs (Intel Xeon).", "rev-vdW-DF2 search for a saddle and its ends in our DFT code, with the learned potential PET-MAD choosing the steps (194 atoms): 8,784 s on 16 vCPUs (AMD EPYC).", "r²SCAN+rVV10 single point on a slab in our DFT code, with a search for lower electronic states, 2 runs (162 to 194 atoms): 968 to 2,094 s each on 16 vCPUs (AMD EPYC, Intel Xeon).", "optB88-vdW single point on a slab in our DFT code, with a search for lower electronic states, 2 runs (162 to 194 atoms): 267 to 587 s each on 16 vCPUs (AMD EPYC, Intel Xeon).", "RPBE single point on a slab in our DFT code, with a search for lower electronic states, 2 runs (162 to 194 atoms): 201 to 305 s each on 16 vCPUs (AMD EPYC).", "rev-vdW-DF2 single point on a slab in our DFT code, with a search for lower electronic states (162 atoms): 91 s on 16 vCPUs (AMD EPYC).", "rev-vdW-DF2 relaxation of a held top in our DFT code, with the learned potential PET-MAD choosing the steps (194 atoms): 793 s on 16 vCPUs (Intel Xeon).", "rev-vdW-DF2 force constants of an adsorbate by finite differences in our DFT code, 6 runs (194 atoms): 2,029 to 7,330 s each on 16 vCPUs (AMD EPYC, Intel Xeon)."]}